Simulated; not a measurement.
{"material": "Fm-3m DyH₂(110) on Cmcm SrSn(010)", "family": "joints between two conductors", "design": {"substrate": "SrSn", "film": "DyH2", "fit": 1}, "method": "One abrupt interface between two stoichiometric slabs in vacuum, at 0 K, with the film strained to the substrate. Indices are on the axes of each space group's standard setting. Each crystal was relaxed beforehand in r²SCAN+rVV10 in VASP. The learned potential PET-MAD ranked its faces and endings, and with D3 chose the arrangement, and but for magnetic metals and some other magnets set the film's thinning and inner displacements and each slab's far face, which DFT holds as they are. r²SCAN+rVV10 in our DFT code (PAW, 480 eV, dipole correction) relaxed up to 6 Å on each side of the interface, and the same atoms of each slab alone, for up to three pairs of endings. The values are those of the pair with the highest work of separation less the cost of its two cuts, which is the potential's less what the bare slabs gain in DFT.", "check_against_measurements": {"summary": "The works were compared with published values for 30 pairs. The 6 pairs of solid elements, whose values rest on estimated surface energies, were 0.27 J/m² off (root mean square), but the 24 of a metal on a carbide, nitride or boride, mostly measured as liquid drops and then raised by 28% (the median by which the solid metals' calculated surface energies exceed their liquids' measured surface tensions), were 1.3 J/m² too high on average, and their differences hardly beat predicting none (1.15 against 1.26 J/m²). The work functions of 41 faces, nearly all of elements, were 0.31 eV off, and 0.11 eV too low on average. Works between other compounds, and the distance, are unchecked. About a fifth of the library was added after this comparison: most of its magnets, ordered alloys and semimetals, every crystal of over 24 atoms, and those with Pr, Nd or a noble gas.", "properties": {"work of separation": {"bar": "missed, with an error in a change of 1.18 J/m², against a bar of 0.45 and 1.44 for predicting no change", "least_change_taken_as_resolved": "1.45 J/m²"}, "contact potential": {"bar": "missed, with an error in a change of 0.41 eV, against a bar of 0.30 and 0.82 for predicting no change", "least_change_taken_as_resolved": "0.45 eV"}}}, "known_limit": "Where our DFT code holds a lanthanide's 4f shell in the core, it uses pslibrary's PAW files with an added f projector. That projector was set by agreement with VASP, so a repeat in VASP isn't wholly independent.", "warnings": ["The 4f electrons of Dy are held in the core, as for a trivalent atom, by pslibrary's PAW files with an added f projector that was set by agreement with VASP.", "Nothing tests how far the two crystals would react in time, or whether this interface could be grown. Other faces, endings or oxygen contents can give very different values."], "substrate": {"formula": "SrSn", "space_group": "Cmcm", "lattice_lengths_A": [5.071, 12.067, 4.5], "face": "(010)", "cells_in_the_ending": 1, "outer_planes_before_relaxing": "Sr, Sn at 0.7 Å, Sn at 2.6 Å", "on_the_relaxed_bare_face": "each element's outermost atom lies at a depth of 0.0 Å for Sr and 0.5 Å for Sn", "bare_work_function_eV": 2.11}, "film": {"formula": "DyH2", "space_group": "Fm-3m", "lattice_lengths_A": [5.168, 5.168, 5.168], "face": "(110)", "cells_in_the_ending": 1, "outer_planes_before_relaxing": "DyH₂, DyH₂ at 1.8 Å", "on_the_relaxed_bare_face": "each element's outermost atom lies at a depth of 0.0 Å for H and 0.3 Å for Dy", "note": "The lattice lengths are the unstrained crystal's, and the bare levels the strained film's.", "bare_work_function_eV": 1.77}, "fit": "5 cells of DyH₂(110) on 4 of SrSn(010), with [001] along [100], in 91.3 Å² and 137 atoms; the film is strained by −1.5% and −1.9% in the plane and +0.8% along its normal", "values": {"work_of_separation_J_per_m2": 1.34, "shortest_distance_across_A": 2.51, "contact_potential_eV": -0.34}, "standard_errors": {}, "definitions": {"work_of_separation_J_per_m2": "The energy to part the interface into two relaxed slabs, with the film still strained.", "shortest_distance_across_A": "The shortest distance between an atom of the substrate and one of the film.", "contact_potential_eV": "The film's work function less the substrate's, on the bare faces that join."}, "search": ["the learned potential PET-MAD, with D3's dispersion, relaxed 32 placings, and has a work of separation of 1.48 J/m² for this one", "SrSn ends, before relaxing and in one cell of its face, in Sr, Sn at 0.7 Å, Sn at 2.6 Å", "DyH₂ ends, before relaxing and in one cell of its face, in DyH₂, DyH₂ at 1.8 Å", "the potential has no spin, and was given Y in place of Dy"], "other_endings": [], "bonding": "shortest distance across 2.51 Å (H–Sr, the film's atom first); contacts within 1.17 times their covalent radii and 0.7 Å of both atoms' shortest: H–Sr 8.8 per nm² at 2.51–2.59 Å, Dy–Sn 5.5 per nm² at 3.14–3.48 Å", "structure": {"cell_A": [[0.0, 5.071, 0.0], [-17.998, 0.0, 0.0], [0.0, 0.0, 35.84]], "symbols": "Sr Sn Sn Sr Sr Sn Sn Sr Sr Sn Sn Sr Sr Sn Sn Sr Sr Sn Sn Sr Sr Sn Sn Sr Sr Sn Sn Sr Sr Sn Sn Sr Dy H H Dy H H Dy H H Dy H H Dy H H Dy H H Dy H H Dy H H Dy H H Dy H H Dy H H Dy H H Dy H H Dy H H Dy H H Dy H H Dy H H Dy H H Dy H H Dy H H Dy H H Dy H H Dy H H Dy H H Dy H H Dy H H Dy H H Dy H H Dy H H Dy H H Dy H H Dy H H Dy H H Dy H H Dy H H", "substrate_atoms": 32, "positions_from_the_learned_potential_A": [[-12.37, 2.54, 6.55], [-10.12, 0.0, 7.06], [-12.37, 0.0, 9.02], [-10.12, 2.54, 9.72], [-12.37, 5.07, 12.45], [-10.11, 2.53, 13.04], [-12.26, 2.53, 14.99], [-9.97, 5.07, 15.73], [-7.87, 2.54, 6.55], [-5.62, 0.0, 7.06], [-7.87, 0.0, 9.02], [-5.63, 2.54, 9.72], [-7.87, 5.07, 12.39], [-5.65, 2.53, 13.04], [-7.88, 2.54, 14.89], [-5.77, 5.07, 15.73], [-3.37, 2.54, 6.55], [-1.13, 0.0, 7.06], [-3.37, 0.0, 9.02], [-1.13, 2.54, 9.72], [-3.38, 5.07, 12.46], [-1.11, 2.53, 13.24], [-3.49, 2.54, 14.99], [-1.41, 0.0, 15.82], [-16.87, 2.54, 6.55], [-14.62, 0.0, 7.06], [-16.87, 0.0, 9.02], [-14.62, 2.54, 9.72], [-16.87, 5.07, 12.59], [-14.64, 2.53, 13.23], [-16.87, 2.54, 15.29], [-14.34, 5.07, 15.81], [-15.06, 2.53, 28.98], [-16.86, 3.77, 29.29], [-16.86, 1.3, 29.29], [-16.86, 5.07, 27.33], [-15.06, 1.28, 27.29], [-15.06, 3.79, 27.29], [-15.06, 2.53, 25.42], [-16.87, 3.84, 25.44], [-16.87, 1.24, 25.44], [-16.87, 5.07, 23.58], [-15.07, 1.28, 23.58], [-15.07, 3.79, 23.58], [-15.05, 2.53, 21.78], [-16.87, 3.8, 21.79], [-16.87, 1.27, 21.79], [-16.86, 5.07, 19.96], [-15.07, 1.27, 19.95], [-15.07, 3.8, 19.94], [-15.17, 2.53, 18.21], [-16.86, 3.83, 18.22], [-16.86, 1.24, 18.21], [-0.66, 2.53, 28.98], [-2.46, 3.77, 29.29], [-2.46, 1.3, 29.29], [-2.46, 5.07, 27.33], [-0.67, 1.28, 27.29], [-0.66, 3.79, 27.29], [-0.67, 2.53, 25.42], [-2.47, 3.84, 25.44], [-2.47, 1.24, 25.44], [-2.47, 5.07, 23.58], [-0.67, 1.28, 23.58], [-0.67, 3.79, 23.58], [-0.68, 2.53, 21.78], [-2.48, 3.83, 21.73], [-2.48, 1.25, 21.73], [-2.44, 0.0, 19.85], [-0.66, 1.27, 19.94], [-0.66, 3.8, 19.94], [-0.55, 2.53, 18.21], [-2.31, 3.83, 17.97], [-2.3, 1.24, 17.96], [-4.26, 2.53, 28.98], [-6.06, 3.77, 29.29], [-6.06, 1.3, 29.29], [-6.06, 5.07, 27.33], [-4.27, 1.28, 27.29], [-4.26, 3.79, 27.29], [-4.27, 2.53, 25.42], [-6.07, 3.84, 25.44], [-6.07, 1.24, 25.44], [-6.07, 5.07, 23.58], [-4.27, 1.28, 23.58], [-4.27, 3.79, 23.58], [-4.27, 2.53, 21.72], [-6.07, 3.83, 21.7], [-6.07, 1.24, 21.69], [-6.04, 5.07, 19.79], [-4.24, 1.28, 19.84], [-4.24, 3.79, 19.84], [-4.13, 2.53, 18.05], [-5.99, 3.79, 17.92], [-5.99, 1.28, 17.91], [-7.86, 2.53, 28.98], [-9.66, 3.77, 29.29], [-9.66, 1.3, 29.29], [-9.66, 5.07, 27.33], [-7.86, 1.28, 27.29], [-7.86, 3.79, 27.29], [-7.87, 2.53, 25.42], [-9.67, 3.84, 25.44], [-9.67, 1.24, 25.44], [-9.67, 5.07, 23.58], [-7.87, 1.28, 23.58], [-7.87, 3.79, 23.58], [-7.87, 2.53, 21.7], [-9.67, 3.83, 21.7], [-9.66, 1.24, 21.69], [-9.68, 5.07, 19.79], [-7.87, 1.28, 19.81], [-7.86, 3.79, 19.81], [-7.86, 2.53, 18.01], [-9.73, 3.79, 17.92], [-9.73, 1.28, 17.91], [-11.46, 2.53, 28.98], [-13.26, 3.77, 29.29], [-13.26, 1.3, 29.29], [-13.26, 5.07, 27.33], [-11.46, 1.28, 27.29], [-11.46, 3.79, 27.29], [-11.47, 2.53, 25.42], [-13.27, 3.84, 25.44], [-13.27, 1.24, 25.44], [-13.27, 5.07, 23.58], [-11.47, 1.28, 23.58], [-11.47, 3.79, 23.58], [-11.46, 2.53, 21.72], [-13.26, 3.83, 21.73], [-13.26, 1.25, 21.73], [-13.28, 5.07, 19.85], [-11.49, 1.28, 19.84], [-11.49, 3.79, 19.84], [-11.59, 2.53, 18.05], [-13.42, 3.83, 17.97], [-13.42, 1.24, 17.97]], "relaxed_positions_A": [[-12.37, 2.54, 6.55], [-10.12, 0.0, 7.06], [-12.37, 0.0, 9.02], [-10.12, 2.54, 9.72], [-12.37, 5.07, 12.48], [-10.11, 2.54, 13.02], [-12.25, 2.54, 14.99], [-9.99, 5.07, 15.79], [-7.87, 2.54, 6.55], [-5.62, 0.0, 7.06], [-7.87, 0.0, 9.02], [-5.63, 2.54, 9.72], [-7.87, 5.07, 12.41], [-5.64, 2.54, 13.02], [-7.87, 2.54, 14.9], [-5.75, 5.07, 15.79], [-3.37, 2.54, 6.55], [-1.13, 0.0, 7.06], [-3.37, 0.0, 9.02], [-1.13, 2.54, 9.72], [-3.37, 5.07, 12.47], [-1.11, 2.54, 13.24], [-3.5, 2.54, 14.99], [-1.36, -0.0, 15.9], [-16.87, 2.54, 6.55], [-14.62, 0.0, 7.06], [-16.87, 0.0, 9.02], [-14.62, 2.54, 9.72], [-16.87, 5.07, 12.6], [-14.63, 2.54, 13.24], [-16.87, 2.54, 15.24], [-14.38, 5.07, 15.9], [-15.05, 2.53, 28.97], [-16.86, 3.77, 29.28], [-16.85, 1.3, 29.28], [-16.86, 5.07, 27.32], [-15.06, 1.28, 27.28], [-15.06, 3.79, 27.28], [-15.06, 2.53, 25.41], [-16.86, 3.84, 25.43], [-16.86, 1.24, 25.43], [-16.86, 5.07, 23.58], [-15.06, 1.28, 23.58], [-15.06, 3.79, 23.58], [-15.06, 2.54, 21.77], [-16.86, 3.8, 21.81], [-16.86, 1.27, 21.81], [-16.86, 5.07, 19.99], [-15.07, 1.26, 19.97], [-15.07, 3.81, 19.97], [-15.19, 2.54, 18.29], [-16.86, 3.86, 18.22], [-16.86, 1.21, 18.22], [-0.66, 2.53, 28.97], [-2.46, 3.77, 29.28], [-2.46, 1.3, 29.28], [-2.46, 5.07, 27.32], [-0.66, 1.28, 27.28], [-0.66, 3.79, 27.28], [-0.66, 2.53, 25.41], [-2.47, 3.84, 25.43], [-2.47, 1.24, 25.43], [-2.47, 5.07, 23.58], [-0.67, 1.28, 23.58], [-0.67, 3.79, 23.58], [-0.67, 2.54, 21.77], [-2.48, 3.83, 21.74], [-2.48, 1.24, 21.74], [-2.44, -0.0, 19.87], [-0.66, 1.26, 19.97], [-0.66, 3.81, 19.97], [-0.54, 2.54, 18.28], [-2.28, 3.84, 17.99], [-2.28, 1.23, 17.99], [-4.26, 2.53, 28.97], [-6.06, 3.77, 29.28], [-6.05, 1.3, 29.28], [-6.06, 5.07, 27.32], [-4.26, 1.28, 27.28], [-4.26, 3.79, 27.28], [-4.26, 2.53, 25.41], [-6.07, 3.84, 25.43], [-6.07, 1.24, 25.43], [-6.06, 5.07, 23.58], [-4.27, 1.28, 23.58], [-4.27, 3.79, 23.58], [-4.26, 2.54, 21.71], [-6.07, 3.84, 21.69], [-6.07, 1.23, 21.69], [-6.05, 5.07, 19.79], [-4.25, 1.28, 19.85], [-4.25, 3.79, 19.85], [-4.1, 2.54, 18.08], [-5.98, 3.77, 17.93], [-5.98, 1.3, 17.93], [-7.86, 2.53, 28.97], [-9.66, 3.77, 29.28], [-9.65, 1.3, 29.28], [-9.66, 5.07, 27.32], [-7.86, 1.28, 27.28], [-7.86, 3.79, 27.28], [-7.86, 2.53, 25.41], [-9.67, 3.84, 25.43], [-9.66, 1.24, 25.43], [-9.66, 5.07, 23.58], [-7.86, 1.28, 23.58], [-7.86, 3.79, 23.58], [-7.86, 2.54, 21.71], [-9.66, 3.84, 21.69], [-9.66, 1.23, 21.69], [-9.68, 5.07, 19.79], [-7.87, 1.28, 19.83], [-7.87, 3.79, 19.83], [-7.87, 2.54, 18.04], [-9.76, 3.77, 17.93], [-9.76, 1.3, 17.93], [-11.45, 2.53, 28.97], [-13.26, 3.77, 29.28], [-13.25, 1.3, 29.28], [-13.26, 5.07, 27.32], [-11.46, 1.28, 27.28], [-11.46, 3.79, 27.28], [-11.46, 2.53, 25.41], [-13.27, 3.84, 25.43], [-13.26, 1.24, 25.43], [-13.26, 5.07, 23.58], [-11.46, 1.28, 23.58], [-11.46, 3.79, 23.58], [-11.47, 2.54, 21.71], [-13.25, 3.83, 21.74], [-13.25, 1.24, 21.74], [-13.29, 5.07, 19.87], [-11.48, 1.28, 19.85], [-11.48, 3.79, 19.85], [-11.63, 2.54, 18.08], [-13.45, 3.84, 17.99], [-13.45, 1.23, 17.99]], "largest_force_eV_per_A": 0.026}, "run_times": ["structure search with the learned potential PET-MAD and D3 (137 atoms): 158 s on 16 vCPUs (AMD EPYC).", "r²SCAN+rVV10 relaxation of a slab in our DFT code, 2 runs (105 to 137 atoms): 99 to 355 s each on 16 vCPUs (AMD EPYC).", "r²SCAN+rVV10 single point of a slab in our DFT code, 2 runs (32 to 137 atoms): 56 to 681 s each on 16 vCPUs (AMD EPYC).", "r²SCAN+rVV10 relaxation of a slab in our DFT code (32 atoms): 55 s on 16 vCPUs (AMD EPYC).", "r²SCAN+rVV10 single point of a slab in our DFT code (105 atoms): 71 s on 16 vCPUs (AMD EPYC)."]}